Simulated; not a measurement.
{"formula": "TlGdTe2", "space_group": "R-3m", "property": "magnetic ordering temperature, exchange couplings and magnons", "method": {"name": "r²SCAN+rVV10 fit to collinear orders' energies, with a classical Monte Carlo", "program": "The DFT code and UppASD 6.0.2", "known_error": "Our tests had too few crystals with such spins to give its error."}, "notes": ["These values belong to the calculated collinear order, which may well not be the real one, and another order would have others.", "The couplings are from the energies of collinear orders, with the relaxed crystal held. 14 runs were made, in cells of up to 16 atoms. The k-meshes have 36 to 100 points.", "The Curie–Weiss temperature is much rougher than an ordering temperature, and can have the wrong sign where couplings compete.", "With the same couplings, quantum spins S would have mean-field and Curie–Weiss temperatures (S + 1)/S times as large as these classical ones.", "The model leaves out the spins' dipolar energy, which matters where they order at a few kelvin.", "The values leave out spin–orbit coupling.", "The remaining notes are on the crystal's structure and ground state.", "Without spin–orbit coupling, a narrow gap in r²SCAN+rVV10 of a compound of Sb, Te, Hg or Tl can be too wide as well as too narrow.", "With spin–orbit coupling a gap in r²SCAN+rVV10 is usually too narrow, so it needn't be nearer the real one than the gap without.", "r²SCAN+rVV10 can choose the wrong magnetic order, or give one to a crystal that really has none."], "caution": "Some of these results are doubtful; see the notes after them.", "values": {"neel_temperature_K": null}, "structure": {"cell": {"a": 4.447, "c": 24.242}, "sites": [["Tl", "3a", 0, 0, 0], ["Gd", "3b", 0, 0, 0.5], ["Te", "6c", 0, 0, 0.2392]], "relaxed_in": "r²SCAN+rVV10", "starting_structure": "a calculated one from the Materials Project"}, "ground_state": {"method": "r²SCAN+rVV10", "program": "dft", "energy_above_hull_meV_per_atom": 0, "magnetic_order": "antiferromagnetic"}, "notes_on_the_results": {"notes": ["The fit is too poor for any of the figures below to be given as a value. Such a misfit comes from couplings of more than two spins, from orbitals that are filled differently in different orders, or from longer couplings than could be fitted.", "They are fitted to E = −Σ J e·e over pairs of unit vectors, so a positive J favours parallel spins. There are 4 couplings, out to 8.9 Å, which take in those of longer bonds. Of the couplings, 2 are too small to tell from none, and taken as none. The fit misses the energies by 0.25 meV per spin, where those energies span 3.1 meV per spin. The spins are Gd 7.0 μB, by the orders' net moments.", "The chief couplings in meV, each with the first atom's number of such neighbours and how their spins lie: Gd–Gd −0.56 (6 at 4.45 Å, 67% opposed), −0.17 (6 at 8.48 Å, 33% opposed).", "All of one atom's couplings add up to: Gd +0.77 meV. In such a sum each counts as positive where it favours this order. In the model, parallel spins lie 2.6 meV per spin above this order, with the structure held.", "Cooled in UppASD, the model ends in a spiral or canted state, 0.48 meV per spin below this order. That gain is 55.3% of the cooled state's energy. In that state the Gd–Gd pairs at 4.45 Å that are parallel in this order have a mean cosine of −0.77, and the Gd–Gd pairs at 4.45 Å that are opposed in this order have a mean cosine of −0.34. The gain is under twice what the fit misses its own energies by, so it doesn't show which state is really lower.", "In a classical Monte Carlo (UppASD) the cooled state orders at 2.2 K, against 6.6 K in mean field. That state isn't the collinear order that was calculated. In one direction its order has next to no stiffness, since its layers or chains are hardly coupled or since couplings cancel, and a lone layer or chain of such spins never quite orders. So the Monte Carlo's figure is only an estimate: the temperature at which the order spreads across the finite sample that was simulated, or across one of its layers. Whether and where the real crystal orders would depend on its anisotropy and on quantum fluctuations, which are left out. The Curie–Weiss temperature is −17 K."]}, "run_times": {"this_property": ["r²SCAN+rVV10 single point, 6 runs (8 atoms, spin-polarised): from 15 s (100 k-points) to 23 s (72 k-points) on 4 vCPUs (AMD EPYC), summing to 1.9 min.", "r²SCAN+rVV10 single point, 8 runs (16 atoms, spin-polarised): from 9 s (36 k-points) to 18 s (48 k-points) on 16 vCPUs (AMD EPYC), summing to 1.9 min.", "UppASD, classical Heisenberg Monte Carlo temperature scan with the model's ground state (2 spins and 12 couplings per cell, supercells of some thousands of spins): 58 s on 16 vCPUs (AMD EPYC).", "Together these used 53 vCPU-minutes."]}}